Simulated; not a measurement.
{"step": "H in the O vacancy + H on a nearby anion → the vacancy + H₂, in a cell of charge +2", "site": "a vacancy of O", "place": "1.3 Å into the amorphous In₂O₃ from interface 1, amorphous In₂O₃ under amorphous HfO₂", "stack": "amorphous HfO₂ on amorphous In₂O₃", "series": ["the reactions of one O vacancy (at O91, a vacancy of O) in a stack of amorphous HfO₂ on amorphous In₂O₃, by the reagent", "the step H in the O vacancy + H on a nearby anion → the vacancy + H₂, in a cell of charge +2, at the O vacancy of amorphous In₂O₃ in a stack of amorphous HfO₂ on amorphous In₂O₃, by its depth at interface 1, amorphous In₂O₃ under amorphous HfO₂"], "model": "The clean cell has 250 atoms and is 11.0 × 11.0 Å in the plane. It repeats 14 Å of amorphous In₂O₃ and 12 Å of amorphous HfO₂, with no vacuum. The periodic stack has 14 Å of amorphous In₂O₃ and 12 Å of amorphous HfO₂, with two abrupt interfaces and no hydrogen. Both glasses were melted and quenched together, with walls to keep their cations from mixing, on the learned potential NEP89, and then annealed on the learned potential PET-MAD, while a restraint kept the layers from polarising along the normal. This one was chosen from 8 that r²SCAN relaxed, by their energies, gaps, built-in fields and odd coordinations. r²SCAN aged it by keeping whichever of 420 local disturbances lowered it without ordering the glass further, and relaxed its atoms and its period at a fixed area. It is one model of many possible local structures.", "method": "Plane-wave PAW DFT in our DFT code, with waves that fade out about a cutoff of 510 eV and end at 561, the one k-point (¼, ¼, ¼) and 0.01 eV of Gaussian smearing. A model of springs sketched routes for this step, with its possible partners and the sides from which they meet. A learned potential followed those, and proposed 4 routes. The meta-GGA r²SCAN took a single point at each one's top, and relaxed the ends of the lowest 3, with all atoms free in a fixed lattice. It ran a climbing-image nudged elastic band of five inner images on 1 of them. The screened hybrid HSE06 then relaxed that route's ends and band again. The values in the double range-separated hybrid HISS are single points on HSE06's structures. A charge's periodic images are removed by this study's own solution of Komsa and Pasquarello's model for layered dielectrics. A band edge is the bulk's in the same functional, lined up by the potential in its layer. Every functional's start, top and end were solved with a search for lower electronic states. This is one step at one site of one model, and another mechanism can be lower. The energies have no vibrations, tunnelling or temperature.", "known_errors": "Against 10 measured activation energies of H₂'s reaction with dangling bonds and of the H's loss, with zero-point terms, HSE06 was 0.35 eV off on average (16% of their size). That missed our marks, but beat predicting no change between like cases. The others' mean misses were: HISS 0.36 eV (17%), r²SCAN 0.39 eV (18%). At the Si and Ge of a channel, its barriers counted from H₂ in the gas were on average 0.33 eV too low (21%), and its energies to free an H atom 0.48 eV too high (18%). Some of the measured barriers count from H₂ dissolved in the oxide, which could move that first error by 0.1 eV (6%) either way. Those are all in Si, SiGe, SiC or SiO₂, and no other material's, passivant's or step's energy was checked. In 162 cases drawn at random, a wider search from another seed found a top over 0.1 eV lower in r²SCAN for 11, by up to 1.05 eV (65% of its barrier). In 124 cases, VASP's r²SCAN barrier on the same structures differed by 0.01 eV on average (0.9%).", "notes": ["In r²SCAN another route's start, with the reactants placed otherwise, lies 0.42 eV under this one's, so the barrier from there is that much higher."], "conventions": "The reaction energy is the end's less the start's. Each is this route's own local minimum, with the reactants or the products side by side, and their lowest form can lie well under it. Atoms keep their numbers in the clean stack, but for added ones and the site's own H, which follow those, and z runs across the layers. Each near atom is given in one periodic image, so a bond may cross the cell's edge. An IAO charge is an atom's charge in our DFT code's intrinsic atomic orbitals. This thin cell's gap is wider than the bulk's, so it can hold a carrier on atoms that it would leave in a thick layer.", "bonds_in_HSE06": {"broken": ["In17–H251", "In38–O126", "O106–H252", "Hf146–H251"], "formed": ["H251–H252"]}, "barrier_eV": {"HSE06": 0.59, "HISS": 0.67, "r²SCAN": 0.49}, "reverse_barrier_eV": {"HSE06": 0.26, "HISS": 0.34, "r²SCAN": 0.23}, "reaction_energy_eV": {"HSE06": 0.34, "HISS": 0.33, "r²SCAN": 0.27}, "agreement_of_the_functionals": {"spread_of_the_barrier": "0.18 eV, or 31% of HSE06's barrier", "all_give_the_reaction_energy_one_sign": true}, "paths": {"HSE06": {"distance_along_it_angstrom": [0.0, 0.33, 0.66, 0.99, 1.36, 1.77, 2.28], "uncorrected_energy_eV": [0.0, 0.03, 0.12, 0.28, 0.6, 0.42, 0.35], "lengths_angstrom": {"In1–H251": [2.9, 3.03, 3.18, 3.32, 3.44, 3.36, 3.12], "In17–H251": [1.83, 1.83, 1.83, 1.87, 2.02, 2.18, 2.25], "In18–H251": [2.76, 2.76, 2.76, 2.77, 2.77, 2.65, 2.51], "In38–O126": [2.48, 2.65, 2.79, 2.87, 2.91, 2.97, 3.06], "O106–H252": [0.97, 0.97, 0.98, 1.01, 1.3, 1.71, 1.97], "Hf146–H251": [2.15, 2.25, 2.44, 2.6, 2.62, 2.71, 2.82], "H251–H252": [1.91, 1.76, 1.57, 1.33, 0.93, 0.77, 0.76]}}, "r²SCAN": {"distance_along_it_angstrom": [0.0, 0.45, 0.89, 1.33, 1.66, 1.98, 2.3], "uncorrected_energy_eV": [0.0, 0.07, 0.22, 0.5, 0.37, 0.3, 0.27], "lengths_angstrom": {"In1–H251": [2.88, 3.09, 3.3, 3.46, 3.41, 3.29, 3.12], "In17–H251": [1.83, 1.82, 1.83, 2.0, 2.12, 2.19, 2.23], "In18–H251": [2.76, 2.78, 2.8, 2.81, 2.72, 2.6, 2.53], "In38–O126": [2.42, 2.58, 2.7, 2.76, 2.81, 2.88, 2.95], "O106–H252": [0.97, 0.97, 1.0, 1.3, 1.65, 1.83, 1.97], "Hf146–H251": [2.14, 2.33, 2.6, 2.64, 2.71, 2.79, 2.83], "H251–H252": [1.93, 1.69, 1.39, 0.93, 0.79, 0.77, 0.76]}}}, "hydrogen's_vibrations_in_r²SCAN": {"moving_atoms_with_all_others_held": ["H251", "H252"], "harmonic_modes_per_cm": {"start": [584, 783, 871, 989, 1538, 3567], "top": ["534i", 578, 910, 1328, 1386, 1963], "end": [417, 498, 704, 827, 968, 4042]}, "zero_point_energy_to_add_eV": {"barrier": {"H": -0.134, "D": -0.095}, "reverse_barrier": {"H": -0.08, "D": -0.057}, "reaction_energy": {"H": -0.054, "D": -0.038}}}, "rates": {"about": "Estimates as (kT/h) exp(−barrier/kT), with any zero-point term above, and with no entropy or tunnelling. They are for atoms that already lie as at that end, so the supply of a reactant isn't in them. A barrier under 0.15 eV has none, nor has a path with no top between its ends, or an end that is held or that lies over a dip. The isotope ratio is from the harmonic partition functions of the modes above. An error of 0.1 eV is a factor of 18 at 125 °C, and of 6 at 400 °C.", "forward at 125 °C": {"log10_per_second": {"HSE06": 7.1, "HISS": 6.1, "r²SCAN": 8.4}, "spread_in_decades": 2.3, "rate_over_that_with_D_for_every_moving_H": 3.5}, "forward at 400 °C": {"log10_per_second": {"HSE06": 9.7, "HISS": 9.1, "r²SCAN": 10.5}, "spread_in_decades": 1.4, "rate_over_that_with_D_for_every_moving_H": 2.3}, "reverse at 125 °C": {"log10_per_second": {"HSE06": 10.6, "HISS": 9.6, "r²SCAN": 11.0}, "spread_in_decades": 1.4, "rate_over_that_with_D_for_every_moving_H": 2.7}, "reverse at 400 °C": {"log10_per_second": {"HSE06": 11.8, "HISS": 11.2, "r²SCAN": 12.0}, "spread_in_decades": 0.8, "rate_over_that_with_D_for_every_moving_H": 2.2}}, "electrons_in_HSE06": {"gap of amorphous In₂O₃, eV": 2.04, "start": {"iao_charges": {"H251": -0.24, "H252": 0.4, "In17": 1.08, "Hf146": 1.5, "In1": 1.24, "In18": 1.21, "O106": -0.73}}, "top": {"iao_charges": {"H251": -0.19, "H252": 0.24, "In17": 1.16, "Hf146": 1.54, "In1": 1.23, "In18": 1.21, "O106": -0.76}}, "end": {"iao_charges": {"H251": -0.01, "H252": 0.09, "In17": 1.2, "Hf146": 1.54, "In1": 1.23, "In18": 1.21, "O106": -0.77}}}, "ends_in_HSE06": {"start": [{"atom": "H251", "bonds_angstrom": {"In17": 1.83, "Hf146": 2.149}, "bond_angles_degrees": [112.2]}, {"atom": "H252", "bonds_angstrom": {"O106": 0.966}}, {"atom": "In17", "bonds_angstrom": {"H251": 1.83, "O225": 2.062, "O203": 2.14, "O102": 2.272, "O120": 2.284, "O57": 2.422}}, {"atom": "Hf146", "bonds_angstrom": {"O126": 1.956, "O180": 2.067, "O56": 2.133, "O90": 2.146, "H251": 2.149, "O106": 2.189, "O60": 2.24}}, {"atom": "In1", "bonds_angstrom": {"O57": 2.041, "O90": 2.05, "O70": 2.077, "O115": 2.124}, "bond_angles_degrees": [88.8, 104.1, 108.5, 114.4, 116.6, 121.5]}, {"atom": "In18", "bonds_angstrom": {"O202": 2.041, "O112": 2.062, "O115": 2.138, "O60": 2.138, "O116": 2.255}}, {"atom": "O106", "bonds_angstrom": {"H252": 0.966, "Hf144": 2.131, "Hf146": 2.189, "Hf153": 2.502}, "bond_angles_degrees": [97.5, 99.4, 99.7, 106.2, 107.2, 139.0]}], "end": [{"atom": "H251", "bonds_angstrom": {"H252": 0.762}}, {"atom": "H252", "bonds_angstrom": {"H251": 0.762}}, {"atom": "In17", "bonds_angstrom": {"O225": 2.061, "O203": 2.116, "O102": 2.21, "O126": 2.214, "O120": 2.237, "O57": 2.326}}, {"atom": "Hf146", "bonds_angstrom": {"O126": 1.96, "O180": 2.013, "O106": 2.059, "O56": 2.125, "O60": 2.204, "O90": 2.214}}, {"atom": "In1", "bonds_angstrom": {"O90": 2.052, "O57": 2.062, "O70": 2.077, "O115": 2.131}, "bond_angles_degrees": [87.7, 110.3, 112.2, 112.5, 113.4, 117.0]}, {"atom": "In18", "bonds_angstrom": {"O202": 2.031, "O112": 2.072, "O60": 2.155, "O115": 2.162, "O116": 2.221}}, {"atom": "O106", "bonds_angstrom": {"Hf144": 2.016, "Hf146": 2.059, "Hf153": 2.234}, "bond_angles_degrees": [103.5, 104.0, 137.0]}]}, "near_atoms_in_HSE06_angstrom": {"start": {"H252": [-0.2, 0.24, 0.52], "H251": [0.62, -0.34, -1.1], "O106": [0.1, -0.35, 1.22], "Hf146": [1.62, -1.63, 0.29], "O60": [-0.32, -2.49, -0.41], "In17": [1.63, 1.11, -1.55], "O116": [-2.37, -0.69, -0.23], "O102": [-0.1, 2.46, -0.97], "O126": [3.05, -0.34, -0.08], "Hf153": [-1.77, -2.01, 1.2], "In29": [-1.98, 1.64, -1.6], "O201": [-0.34, 2.3, 1.94], "Hf144": [-0.27, 0.6, 3.08], "In18": [-1.55, -1.79, -2.02], "O203": [2.25, 2.14, 0.22], "O250": [-2.8, 1.78, 0.3], "O112": [-1.72, 0.01, -3.02], "O57": [0.97, 0.07, -3.63], "O206": [-1.6, -0.9, 3.02], "O180": [2.22, -1.74, 2.27], "O90": [2.37, -2.46, -1.54], "O177": [-0.45, -3.2, 2.17], "In1": [1.67, -1.83, -3.36], "O56": [1.88, -3.69, 0.8], "O225": [3.24, 0.68, -2.78], "O115": [-0.32, -2.54, -3.6], "In13": [0.45, -4.47, -0.51], "O120": [1.81, 2.94, -2.91], "O202": [-3.13, -3.04, -1.74], "In38": [4.46, -1.97, -1.31], "In46": [2.19, 1.72, -4.52], "O239": [-3.12, -1.95, -4.56], "O70": [2.9, -2.16, -5.0]}, "top, those over 0.1 Å from the start": {"H252": [0.0, 0.0, 0.0], "H251": [0.11, 0.05, -0.92], "O106": [0.04, -0.46, 1.21], "Hf146": [1.59, -1.67, 0.39], "In17": [1.66, 1.22, -1.52], "O116": [-2.46, -0.75, -0.27], "O126": [2.75, -0.17, -0.05], "Hf144": [-0.24, 0.57, 2.98], "O203": [2.31, 2.3, 0.19], "O57": [0.94, 0.07, -3.43], "In38": [4.52, -2.06, -1.37]}, "end, those over 0.1 Å from the start": {"H252": [-0.14, 0.01, -0.61], "H251": [-0.01, -0.09, -1.35], "O106": [0.03, -0.53, 1.28], "Hf146": [1.54, -1.64, 0.42], "In17": [1.74, 1.3, -1.53], "O116": [-2.49, -0.78, -0.28], "O126": [2.64, -0.08, -0.06], "Hf153": [-1.72, -1.92, 1.24], "Hf144": [-0.24, 0.54, 2.96], "In18": [-1.66, -1.86, -2.03], "O203": [2.37, 2.39, 0.17], "O57": [0.93, 0.08, -3.34], "O90": [2.42, -2.36, -1.48], "O225": [3.27, 0.78, -2.82], "O120": [1.84, 3.04, -2.94], "O202": [-3.21, -3.14, -1.75], "In38": [4.54, -2.09, -1.38]}}, "run_times": ["r²SCAN relaxation in our DFT code (250 atoms): 114 s on 16 vCPUs (AMD EPYC).", "r²SCAN single point with a search for lower states in our DFT code, 4 runs (250 to 251 atoms): 163 to 291 s each on 32 vCPUs (AMD EPYC, Intel Xeon).", "sketches of the reaction's routes from a model of springs: 6 s on 2 vCPUs (AMD EPYC).", "searches for saddles and their ends with a learned potential, and not DFT (251 atoms): 43 s on one shared H100.", "r²SCAN single point in our DFT code, 4 runs (251 atoms): 64 to 132 s each on 16 vCPUs (AMD EPYC, Intel Xeon).", "r²SCAN relaxation of a reaction's end in our DFT code, 6 runs (251 atoms): 141 to 339 s each on 16 vCPUs (AMD EPYC, Intel Xeon).", "r²SCAN elastic band in our DFT code (251 atoms): 615 s on 32 vCPUs (AMD EPYC).", "HSE06 relaxation in our DFT code (250 atoms): 29 s on one H200.", "HSE06 single point with a search for lower states in our DFT code, 4 runs (250 to 251 atoms): 55 to 66 s each on one H200.", "HSE06 relaxation of a reaction's end in our DFT code, 2 runs (251 atoms): 21 to 25 s each on one H200.", "HSE06 elastic band in our DFT code (251 atoms): 121 s on one H200.", "HISS single point with a search for lower states in our DFT code, 4 runs (250 to 251 atoms): 73 to 87 s each on one H200.", "r²SCAN displacements of hydrogen in our DFT code, 3 runs (251 atoms): 610 to 991 s each on 16 vCPUs (Intel Xeon)."]}